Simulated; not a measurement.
{"formula": "KBH4", "space_group": "P4_2/nmc", "property": "relaxed structure and ground state", "method": {"name": "PBEsol", "program": "VASP 6.6.1", "in_general": "The crystal is relaxed with density functional theory in VASP, a plane-wave PAW code, using PBEsol, a GGA functional, with spin. DFT starts from a learned potential's guess (PET-MAD or PET-OMat) where that lies near the starting structure, and from the starting structure too where the guess goes far. A few collinear magnetic orders are tried wherever a moment survives, and the relaxation keeps the starting symmetry unless such an order lowers it. All this is at 0 K, for perfectly ordered crystals, without zero-point energy, spin–orbit coupling, a Hubbard U or long-range dispersion forces. VASP gives the energies, forces and stresses, and our own optimiser moves the atoms and the cell, with the stress corrected for the finite cutoff.", "caveats": ["At room temperature it is cubic, with its BH₄ ions oriented at random. This is the ordered tetragonal form that it takes when cold."]}, "values": {"volume_Å3_per_atom": 11.67, "density_g_per_cm3": 1.28, "formation_energy_eV_per_atom": -0.403, "band_gap_eV": 5.8, "least_direct_gap_eV": 5.82, "magnetic_order": "none"}, "structure": {"origin_choice": 2, "cell": {"a": 4.636, "c": 6.517}, "sites": [["K", "2a", 0.75, 0.25, 0.75], ["B", "2b", 0.75, 0.25, 0.25], ["H", "8g", 0.25, 0.5327, 0.6409]], "relaxed_in": "PBEsol", "starting_structure": "a measured one, of the deuterated compound, from the Crystallography Open Database", "before_relaxation": {"space_group": "P4_2/nmc", "origin_choice": 2, "cell": {"a": 4.684, "c": 6.571}, "sites": [["K", "2a", 0.75, 0.25, 0.75], ["B", "2b", 0.75, 0.25, 0.25], ["H", "8g", 0.25, 0.54, 0.644]]}}, "measured": ["Measured at an unlisted temperature: a = 4.684 Å and c = 6.571 Å (Renaudin et al., Journal of Alloys and Compounds 375, 98, 2004; COD 1533050). That crystal had deuterium in place of hydrogen. The relaxed volume is 2.8% smaller. In the measured cell, the relaxed fractional coordinates put every atom within 0.04 Å of its measured place."], "notes_on_the_results": {"notes": ["Relaxed KBH₄: space group P4_2/nmc, 12 atoms in the primitive cell, 11.67 Å³ per atom, 1.28 g/cm³", "Neighbours: K has 12 H (4 at 2.74 and 8 at 2.76 Å). B has 4 H at 1.23 Å. H has 1 B at 1.23 Å and 3 K (1 at 2.74 and 2 at 2.76 Å).", "Formation energy: −0.403 eV per atom, from bcc K (space group Im-3m), α-rhombohedral B (space group R-3m) and H₂ molecules.", "Magnetism: no moments survive from a start with parallel spins.", "Band gap (PBEsol): 5.80 eV, indirect, from Γ to M. The least direct gap is 5.82 eV, at a point near k = (0, 0, 0.17). Here k is in the reciprocal axes of the conventional cell."]}, "run_times": {"this_calculation": ["VASP, PBEsol single point, 2 runs (12 atoms): 15 s (36 k-points, spin-polarised, light settings) and 17 s (150 k-points) on 16 vCPUs (AMD EPYC).", "The learned potential PET-OMat, finite-difference Hessian to precondition DFT's relaxation (12 atoms): 9 s on 4 vCPUs (AMD EPYC).", "VASP, PBEsol relaxation (12 atoms, 36 k-points, 3 steps): 24 s on 16 vCPUs (AMD EPYC).", "VASP, PBEsol single point with band energies (12 atoms, 64 k-points, bands at 94 k-points): 31 s on 16 vCPUs (AMD EPYC).", "Together these used 24 vCPU-minutes."]}}